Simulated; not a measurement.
{"formula": "Hf2ZrNiPd3As4", "space_group": "Pm", "property": "electric field gradients and quadrupole couplings", "method": {"name": "r²SCAN", "program": "our DFT code", "known_error": "In our tests on 74 crystals, 83 quadrupole couplings of various elements lay typically 10% from the measured ones, and within 25% four times in five, though small ones can be far off."}, "notes": ["The gradients are for atoms at rest. Vzz is the tensor's principal value of largest size. A coupling is the size of eQVzz/h, for the isotope's tabulated quadrupole moment Q (Stone, IAEA, INDC(NDS)-0833, 2021). A site's number counts its element's sites in the structure's order.", "Spin–orbit coupling is left out, which can move the gradients at and beside Hf. In our tests it moved some heavy elements' by next to nothing, and Bi's in Bi₂Se₃ by over half.", "The gradient at Ni is less sure than the known error says. In our repeats of gradients over 0.3 × 10²¹ V/m² that passed our other checks, our DFT code's and VASP's sizes differed by over a quarter at 17 of 48 sites of Ni and 12 of 44 of Ir, against 4% of all others."], "caution": "Some of these results are doubtful; see the notes after them.", "structure": {"cell": {"a": 6.611, "b": 3.879, "c": 7.513, "beta": 90.32}, "sites": [["Hf", "1a", 0, 0, 0], ["Hf", "1b", 0.0744, 0.5, 0.6192], ["Zr", "1a", 0.5112, 0, 0.138], ["Ni", "1a", 0.9177, 0, 0.369], ["Pd", "1a", 0.4053, 0, 0.7518], ["Pd", "1b", 0.1679, 0.5, 0.2511], ["Pd", "1b", 0.7038, 0.5, 0.8794], ["As", "1a", 0.3053, 0, 0.4374], ["As", "1a", 0.7961, 0, 0.6702], ["As", "1b", 0.2896, 0.5, 0.9374], ["As", "1b", 0.7816, 0.5, 0.2222]], "relaxed_in": "r²SCAN", "starting_structure": "a calculated one from the Open Quantum Materials Database"}, "values": {"sites": {"Hf1": {"Vzz_1e21_V_per_m2": -8.27, "asymmetry": 0.41, "isotope": "177Hf", "quadrupole_coupling_size_MHz": 674, "highest_NQR_line_MHz": 142}, "Hf2": {"Vzz_1e21_V_per_m2": 13.1, "asymmetry": 0.88, "isotope": "177Hf", "quadrupole_coupling_size_MHz": 1066, "highest_NQR_line_MHz": 209}, "Zr": {"Vzz_1e21_V_per_m2": -4.24, "asymmetry": 0.37, "isotope": "91Zr", "quadrupole_coupling_size_MHz": 18.0, "highest_NQR_line_MHz": 5.27}, "Ni": {"Vzz_1e21_V_per_m2": -2.12, "asymmetry": 0.46, "isotope": "61Ni", "quadrupole_coupling_size_MHz": 8.3, "highest_NQR_line_MHz": 4.29}, "Pd1": {"Vzz_1e21_V_per_m2": null}, "Pd2": {"Vzz_1e21_V_per_m2": null}, "Pd3": {"Vzz_1e21_V_per_m2": null}, "As1": {"Vzz_1e21_V_per_m2": -14.4, "asymmetry": 0.86, "Vzz_axis": "towards a neighbouring Zr", "isotope": "75As", "quadrupole_coupling_size_MHz": 108, "highest_NQR_line_MHz": 60.3}, "As2": {"Vzz_1e21_V_per_m2": -2.77, "asymmetry": 0.76, "Vzz_axis": "along b", "isotope": "75As", "quadrupole_coupling_size_MHz": 20.8, "highest_NQR_line_MHz": 11.4}, "As3": {"Vzz_1e21_V_per_m2": 6.64, "asymmetry": 0.31, "Vzz_axis": "at 16° to its shortest bond (to Pd)", "isotope": "75As", "quadrupole_coupling_size_MHz": 49.9, "highest_NQR_line_MHz": 25.4}, "As4": {"Vzz_1e21_V_per_m2": 11.7, "asymmetry": 0.24, "Vzz_axis": "towards a neighbouring Pd", "isotope": "75As", "quadrupole_coupling_size_MHz": 88.2, "highest_NQR_line_MHz": 44.5}}}, "ground_state": {"method": "r²SCAN", "program": "our DFT code", "energy_above_hull_meV_per_atom": 15, "magnetic_order": "none"}, "notes_on_the_results": {"notes": ["In 10²¹ V/m², Vzz comes out as −3.17 (asymmetry 0.25) at Pd1, +3.43 (asymmetry 0.20) at Pd2 and +2.22 (asymmetry 0.66) at Pd3. That isn't given as a value, since it's what is left of large parts that cancel, on which our codes have disagreed.", "By Löwdin's projections, As1's p orbital along the axis of Vzz holds 1.35 electrons, and the two across it 1.22 each on average; As3's p orbital along the axis of Vzz holds 1.26 electrons, and the two across it 1.31 each on average; As4's p orbital along the axis of Vzz holds 1.20 electrons, and the two across it 1.31 each on average. These counts move charge from anions to cations, so they compare only between sites with like neighbours, and to about 0.03 electron. In our tests an imbalance of under 0.2 electron followed the gradient poorly.", "At Hf1, Hf2, Zr and Ni, a coarser mesh of k-points may change the gradient by up to a quarter, or by 0.04 × 10²¹ V/m² where it is small.", "Where the asymmetry is near 1, Vzz's sign and axis say little."]}, "run_times": {"this_property": ["Our DFT code, r²SCAN single point with electric field gradients, 2 runs (11 atoms): 34 s (450 k-points) and 57 s (924 k-points) on 16 vCPUs (AMD EPYC).", "Our DFT code, r²SCAN single point (11 atoms, 450 k-points): 44 s on 16 vCPUs (AMD EPYC).", "Together these used 36 vCPU-minutes."]}}